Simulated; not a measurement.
{"formula": "Na3DyCl6", "space_group": "P2_1/c", "property": "point defect", "of": {"defect": "Dy vacancy"}, "method": {"name": "r²SCAN+rVV10 supercell at one k-point, searched from several starting structures in PBEsol, corrected for its size, and set against HSE06's band edges", "program": "VASP 6.6.1, with our DFT code for the band edges and the permittivity, and pydefect 0.10.1 for the correction"}, "notes": ["Charges from +3 to −3 were calculated, in a supercell of 60 atoms whose images lie 9.9 Å apart. There, at one mean-value k-point, away from Γ, VASP relaxed 50 defect structures with PBEsol, and then, with r²SCAN+rVV10, the best at each charge that the defect held. A relaxation stops, often at its first step in the second functional, once it is predicted to gain under 4 meV more in the first or 8 meV in the second, and that gain is counted. One that runs out of steps may have up to 50 meV left. The size correction (after Kumagai and Oba) uses a static permittivity taken as 7 to 40 by axis. In our DFT code's perturbation theory with r²SCAN a polar vibration is too near zero in frequency to fix the permittivity, and that vibration is taken as real and very soft.", "Only the nearest neighbours are listed, so longer bonds may be left out.", "The remaining notes are on the crystal's structure and ground state.", "Dy is calculated as trivalent, with its 4f electrons held in the core, so their moment and levels are left out. Its PAW file is pslibrary's, regenerated with an added f projector that was set by agreement with VASP.", "The gap in r²SCAN+rVV10 is usually too narrow, but the 4f levels that are left out, above all Pr's and Tb's, can really lie inside a wide gap, and make the real one narrower still."], "caution": "Some of these results are doubtful; see the notes after them.", "structure": {"cell": {"a": 6.7, "b": 7.226, "c": 11.932, "beta": 122.89}, "sites": [["Na", "2a", 0, 0, 0], ["Na", "4e", 0.2077, 0.0882, 0.7418], ["Dy", "2d", 0.5, 0, 0.5], ["Cl", "4e", 0.1114, 0.1802, 0.4313], ["Cl", "4e", 0.2518, 0.6917, 0.4205], ["Cl", "4e", 0.4052, 0.0625, 0.2576]], "relaxed_in": "r²SCAN+rVV10", "starting_structure": "a measured one from the Crystallography Open Database"}, "values": {"stable_charges": null, "transition_levels": null, "formation_energy_with_fermi_level_at_valence_band_top_eV": null, "formation_energy_with_fermi_level_in_mid_gap_eV": null}, "ground_state": {"method": "r²SCAN+rVV10", "program": "our DFT code", "energy_above_hull_meV_per_atom": 7, "magnetic_order_without_4f_moments": "none"}, "notes_on_the_results": {"notes": ["The band edges are HSE06's, by our DFT code, 6.8 eV apart. Aligned by the mean electrostatic potential, HSE06's valence-band top lies 0.55 eV below r²SCAN+rVV10's, and its conduction-band bottom 0.29 eV above r²SCAN+rVV10's, whose gap is 5.92 eV with the supercell's settings. The 4f electrons of Dy are held in the core, so any band edge, level or trapping that they would bring is left out. Unless it is said below, a deep level stays put while those edges move, so its depth changes by that edge's shift.", "The defect's levels aren't settled, since at a charge of +3 the whole cell rearranged. Started from the same rearrangement, the perfect supercell gains nothing that matters in PBEsol, so the rearrangement is the defect's own, and reaches too far for this cell.", "The study goes on without counting those runs of the defect, so none of the numbers below is settled. As the Fermi level rises through the gap, the defect's charge goes from +2 to +1, then −1, then −2, then −3. (+2/+1) lies 0.78 eV above the valence-band top and 5.99 eV below the conduction-band bottom. (+1/−1) lies 1.53 eV above the valence-band top and 5.24 eV below the conduction-band bottom. It takes more than one electron at once (negative U), and there the charge 0 lies 0.14 eV higher. (−1/−2) isn't settled: it comes out 1.54 eV above the valence-band top and 5.22 eV below the conduction-band bottom, but would move towards the trapped hole's level by as much as that one is too deep. The crossing (−1/−3) doesn't depend on that, and lies 2.27 eV above the valence-band top. (−2/−3) lies 3.00 eV above the valence-band top and 3.77 eV below the conduction-band bottom: its hole traps itself on a pair of Cl that were 3.79 Å apart. That comes from the closed shell's own orbital, counted from the band edge, which avoids the self-interaction that spreads such a carrier. This level moves with that edge, so HSE06's shift is no part of its depth.", "At a charge of −3, one Na atom nearby moves 1.4 Å towards the site, and then has 5 Cl at 2.61 to 2.88 Å, while 5 other Na atoms move 0.9 to 1.3 Å towards the site. At a charge of −1, one Cl atom nearby moves 3.0 Å, into the empty site, and then has 2 Cl at 2.24 to 2.33 Å. At a charge of +1, one Cl atom nearby moves 3.1 Å, into the empty site, and then has 2 Cl at 2.28 Å, and 5 atoms have between them formed 3 Cl–Cl bonds of 1.98 to 2.29 Å. At a charge of +2, with one unpaired electron and 91% of the atoms' spin on two Cl, one Cl atom nearby moves 2.3 Å, and then has 1 Cl at 2.16 Å, while 3 other Cl atoms move 1.3 to 1.7 Å, and 5 atoms have between them formed 3 Cl–Cl bonds of 2.05 to 2.40 Å. At a charge of −2 the defect has the trapped hole. It is shared by two Cl, which close from 3.79 to 2.70 Å and hold 53% and 44% of its orbital.", "Formation energy, not settled: 1.01 eV with the Fermi level in mid-gap (2.78 eV at the valence-band top and −9.14 eV at the conduction-band bottom), under the conditions of growth that favour the defect most, with a chemical potential, counted from the element at 0 K, of −7.27 eV for Dy, in equilibrium with Cl₂ gas at 1000 K and 1 bar and solid DyCl₃ from the Materials Project. Under the conditions that favour it least, it costs 6.95 eV more. Where the energy is below zero, the defect would form until it had moved the Fermi level. The competing phases have Dy only as trivalent, so a real phase with another valence could raise the defect's least cost. These energies put the crystal 7 meV per atom above its competing phases of other formulas, which is within the functional's error, so it is taken as level with them, which narrows the chemical potentials' range or fixes them.", "At a charge of −2 the defect can capture an electron from the conduction-band bottom, which frees 3.77 eV. Its luminescence isn't settled, since its levels aren't, so these numbers are only for information. The atoms then move, by 9.0 amu^½ Å in mass-weighted distance, and give 1.82 eV to phonons, so the emission peaks at 1.95 eV. Of that relaxation, 0.40 eV is the correction for the cell's size, mostly for the ions' polarisation beyond it. The motion and its forces are only those within the cell. By the forces that set off that motion, the phonons' mean energy is 27 meV, and so the Huang–Rhys factor is 68. That makes the band 0.52 eV wide at half its height in the cold, and 0.75 eV at 300 K. The two states' parabolas cross 0.52 eV up, which is the classical barrier to capture without light. Any error in HSE06's gap passes into these energies.", "At a charge of +3, +2, +1, −1 and −3 at least one starting structure didn't settle, or rearranged the whole cell, and is left out. At a charge of −1 or above, the vacancy's holes can bond the anions around it in many ways. So further starting structures brought those anions together, or moved one towards the empty site. The most promising new structures, if any, were also relaxed in r²SCAN+rVV10, and count where it finds them clearly lower. A still lower one isn't ruled out.", "These further numbers aren't settled. A state at a charge of +3 isn't counted, since the whole cell rearranged. If it is counted, then by r²SCAN+rVV10's own states, at +3, +2, +1, 0, −1, −2 and −3, without the trapped one, (+3/+1) lies 1.01 eV above the valence-band top."], "on_the_method": {"known_error": "This sort of defect wasn't checked systematically, but donors' levels deeper than 0.1 eV were 0.4 eV from measured ones on average, and anion vacancies' 0.6 eV; formation energies were 0.5 eV off for Schottky and Frenkel pairs, nearly all in halides, and a like calculation of neutral oxygen vacancies was 0.8 eV off."}}, "run_times": {"this_property": ["Our DFT code, r²SCAN single point (20 atoms, 24 k-points): 13 s on 4 vCPUs (Intel Xeon).", "Our DFT code, r²SCAN single point (20 atoms, 90 k-points): 13 s on 16 vCPUs (Intel Xeon).", "Our DFT code, r²SCAN single point with band energies, 2 runs (20 atoms, 24 k-points): 7 s (bands at 51 k-points) and 10 s (bands at 24 k-points) on 16 vCPUs.", "Our DFT code, r²SCAN single point with band energies (20 atoms, 40 k-points, bands at 4 k-points): 23 s on 4 vCPUs (Intel Xeon).", "Our DFT code, HSE06 single point with band energies (20 atoms, 12 k-points, bands at 3 k-points): 85 s on 16 vCPUs (Intel Xeon).", "Our DFT code, r²SCAN DFPT Γ-point phonons, permittivity and Born charges with their ground state (20 atoms, 24 k-points, 96-point k-mesh for the field's response in a reduced basis): 10 min on 16 vCPUs (Intel Xeon).", "pydefect, finite-size charge corrections, 65 runs: 2 to 5 s each on 4 vCPUs, summing to 3.3 min.", "Its runs, timed or not, include those on the perfect crystal, and any on an element, but not those behind its hull of competing phases."]}}